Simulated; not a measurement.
{"formula": "TaVRh", "space_group": "Amm2", "property": "electric field gradients and quadrupole couplings", "method": {"name": "r²SCAN", "program": "dft", "known_error": "In our tests on 74 crystals, 83 quadrupole couplings of various elements lay typically 10% from the measured ones, and within 25% four times in five, though small ones can be far off."}, "notes": ["The gradients are for atoms at rest. Vzz is the tensor's principal value of largest size. A coupling is the size of eQVzz/h, for the isotope's tabulated quadrupole moment Q (Stone, IAEA, INDC(NDS)-0833, 2021). A site's number counts its element's sites in the structure's order.", "Spin–orbit coupling is left out, which can move the gradients at and beside Ta. In our tests it moved some heavy elements' by next to nothing, and Bi's in Bi₂Se₃ by over half."], "caution": "Some of these results are doubtful; see the notes after them.", "structure": {"cell": {"a": 8.289, "b": 5.118, "c": 8.517}, "sites": [["Ta", "4c", 0.1817, 0, 0], ["Ta", "4c", 0.3054, 0, 0.3337], ["V", "2a", 0, 0, 0.4912], ["V", "2b", 0.5, 0, 0.8214], ["V", "4d", 0, 0.2406, 0.2534], ["Rh", "4c", 0.2487, 0, 0.6688], ["Rh", "4e", 0.5, 0.2443, 0.0592]], "relaxed_in": "r²SCAN", "starting_structure": "a calculated one, made by putting other elements into a structure from the Materials Project or the Crystallography Open Database and relaxing it with the learned potential PET-OMat"}, "values": {"sites": {"Ta1": {"Vzz_1e21_V_per_m2": 3.95, "asymmetry": 0.95, "isotope": "181Ta", "quadrupole_coupling_size_MHz": 303, "highest_NQR_line_MHz": 58.6}, "Ta2": {"Vzz_1e21_V_per_m2": -9.23, "asymmetry": 0.48, "isotope": "181Ta", "quadrupole_coupling_size_MHz": 707, "highest_NQR_line_MHz": 148}, "V1": {"Vzz_1e21_V_per_m2": -2.31, "asymmetry": 0.84, "Vzz_axis": "along a", "isotope": "51V", "quadrupole_coupling_size_MHz": 2.9, "highest_NQR_line_MHz": 0.575}, "V2": {"Vzz_1e21_V_per_m2": 1.41, "asymmetry": 0.03, "Vzz_axis": "along b", "isotope": "51V", "quadrupole_coupling_size_MHz": 1.78, "highest_NQR_line_MHz": 0.381}, "V3": {"Vzz_1e21_V_per_m2": -1.91, "asymmetry": 0.04, "Vzz_axis": "along a", "isotope": "51V", "quadrupole_coupling_size_MHz": 2.4, "highest_NQR_line_MHz": 0.514}, "Rh1": {"Vzz_1e21_V_per_m2": -3.24, "asymmetry": 0.18}, "Rh2": {"Vzz_1e21_V_per_m2": 7.59, "asymmetry": 0.44}}}, "ground_state": {"method": "r²SCAN", "program": "dft", "energy_above_hull_meV_per_atom": 44, "magnetic_order": "none"}, "notes_on_the_results": {"notes": ["By Löwdin's projections, V1's d orbitals hold 3.98 electrons, and dxy + dx²−y² − (dxz + dyz)/2 − dz² is +0.14, with z along the axis of Vzz; V2's d orbitals hold 3.90 electrons, and dxy + dx²−y² − (dxz + dyz)/2 − dz² is −0.01, with z along the axis of Vzz; V3's d orbitals hold 3.96 electrons, and dxy + dx²−y² − (dxz + dyz)/2 − dz² is +0.10, with z along the axis of Vzz. These counts move charge from anions to cations, so they compare only between sites with like neighbours, and to about 0.03 electron. A positive imbalance makes Vzz more positive, but uneven p orbitals, which aren't counted, often outweigh it.", "At Ta1, Ta2, Rh1 and Rh2, a coarser mesh of k-points may change the gradient by up to a quarter, or by 0.04 × 10²¹ V/m² where it is small.", "Where the asymmetry is near 1, Vzz's sign and axis say little."]}, "run_times": {"this_property": ["r²SCAN single point with electric field gradients (12 atoms, 1,024 k-points): 28 s on 16 vCPUs (AMD EPYC).", "r²SCAN single point with electric field gradients (12 atoms, 500 k-points): 50 s on 4 vCPUs (AMD EPYC).", "r²SCAN single point (12 atoms, 500 k-points): 69 s on 4 vCPUs (AMD EPYC).", "Together these used 15 vCPU-minutes."]}}